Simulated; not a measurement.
{"formula": "Ni7Al", "space_group": "Fm-3m", "property": "magnetocrystalline anisotropy and orbital moments", "method": {"name": "r²SCAN with spin–orbit coupling, by second variation with a local stand-in for r²SCAN's exchange–correlation kernel in the spins' response", "program": "dft", "known_error": "We haven't tested its orbital moments against measurements."}, "notes": ["Orbital moments are means over a site's atoms, within atomic spheres, in second variation, and positive where parallel to the atom's spin.", "The finest k-mesh has 432 points, with 59 empty bands and a smearing of 0.1 eV.", "An element's sites are numbered as they come in the structure.", "The remaining notes are on the crystal's structure and ground state.", "r²SCAN can give a metal moments that are too large, or that the real one lacks, and can choose the wrong order."], "caution": "The crystal's structure or ground state is in some doubt; see the notes after the results.", "structure": {"cell": {"a": 7.008}, "sites": [["Ni", "4a", 0, 0, 0], ["Ni", "24d", 0, 0.25, 0.25], ["Al", "4b", 0.5, 0.5, 0.5]], "relaxed_in": "r²SCAN", "starting_structure": "a calculated one from the Alexandria database"}, "values": {"anisotropy_constant_MJ_per_m3": null, "spin_magnetisation_T": 0.55, "orbital_moments_μB": {"spins along a": {"Ni1": 0.061, "Ni2": 0.036}}}, "ground_state": {"method": "r²SCAN", "program": "dft", "energy_above_hull_meV_per_atom": 23, "magnetic_order": "ferromagnetic"}, "notes_on_the_results": {"notes": ["Spin–orbit coupling is added to the collinear state by second variation. In r²SCAN the spin moments within atomic spheres are Ni1 0.90, Ni2 0.60, Al −0.04 μB.", "The crystal and its order are cubic, so to second order in the coupling no direction is favoured. The fourth-order constant that is left isn't calculated. In a metal it is usually some hundredths of a MJ/m³, but can be much more where an atom has a large orbital moment.", "The remaining notes are on the crystal's structure and ground state.", "Another structure of this formula, one from Alexandria in space group I4/mmm, lies 6 meV per atom below the crystal."]}, "run_times": {"this_property": ["r²SCAN single point with force-theorem magnetic anisotropy (8 atoms, 432 k-points, spin-polarised): 31 s on 4 vCPUs (AMD EPYC)."]}}